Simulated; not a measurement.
{"formula": "SrAg2RhF8", "space_group": "P2/m", "property": "electric field gradients and quadrupole couplings", "method": {"name": "r²SCAN", "program": "dft", "known_error": "In our tests on 74 crystals, none a known magnet or with a U, 83 quadrupole couplings lay typically 10% from the measured ones, but small ones can be far off, and in four salts with nearly degenerate d orbitals Fe's Mössbauer splittings were mostly 1.6 to 3 times too large."}, "notes": ["The gradients are for atoms at rest. Vzz is the tensor's principal value of largest size. A coupling is the size of eQVzz/h, for the isotope's tabulated quadrupole moment Q (Stone, IAEA, INDC(NDS)-0833, 2021). A site's number counts its element's sites in the structure's order.", "The gradients are those of the magnetic state, whose order, uneven filling of the orbitals or slight distortion can give a site a gradient or an asymmetry that the structure's symmetry forbids. Where it makes a site's atoms differ, the largest is given. An NQR line leaves out the hyperfine field of that order, which would split it.", "The remaining notes are on the crystal's structure and ground state.", "Without a U, r²SCAN can turn an insulating oxide or halide with moments into a metal.", "r²SCAN can give a metal moments that are too large, or that the real one lacks, and can choose the wrong order."], "caution": "Some of these results are doubtful; see the notes after them.", "values": {"sites": {"Ag": {"Vzz_1e21_V_per_m2": 4.36, "asymmetry": 0.52}, "Sr": {"Vzz_1e21_V_per_m2": 6.45, "asymmetry": 0.28, "Vzz_axis": "at 69° to its shortest bond (to F)", "isotope": "87Sr", "quadrupole_coupling_size_MHz": 47.6, "highest_NQR_line_MHz": 7.88}, "Rh": {"Vzz_1e21_V_per_m2": -3.94, "asymmetry": 0.65}, "F1": {"Vzz_1e21_V_per_m2": 5.58, "asymmetry": 0.18}, "F2": {"Vzz_1e21_V_per_m2": 13.7, "asymmetry": 0.49}, "F3": {"Vzz_1e21_V_per_m2": 14.9, "asymmetry": 0.14}}}, "structure": {"cell": {"a": 4.327, "b": 7.298, "c": 5.44, "beta": 96.98}, "sites": [["Ag", "2i", 0, 0.2566, 0], ["Sr", "1g", 0.5, 0, 0.5], ["Rh", "1h", 0.5, 0.5, 0.5], ["F", "2m", -0.0051, 0, 0.2472], ["F", "2n", 0.1096, 0.5, 0.281], ["F", "4o", 0.4109, 0.2957, 0.7183]], "relaxed_in": "r²SCAN", "starting_structure": "a calculated one from the Alexandria database"}, "ground_state": {"method": "r²SCAN", "program": "dft", "energy_above_hull_meV_per_atom": 34, "magnetic_order": "ferromagnetic"}, "notes_on_the_results": {"notes": ["At Ag, Rh, F1, F2 and F3, a coarser mesh of k-points may change the gradient by up to a quarter, or by 0.04 × 10²¹ V/m² where it is small.", "The remaining notes are on the crystal's structure and ground state.", "The ground state's Fermi level lies about 0.3 eV below a gap of about 2.0 eV, with 1 hole between them for every 12 atoms."]}, "run_times": {"this_property": ["r²SCAN single point with electric field gradients, 2 runs (12 atoms, spin-polarised): 48 s (540 k-points) and 1.7 min (1,080 k-points) on 16 vCPUs (AMD EPYC)."]}}